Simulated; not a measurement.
{"formula": "W2MoB", "space_group": "Cmcm", "property": "relaxed structure and formation energy", "method": {"name": "r²SCAN", "program": "dft", "known_error": "On alloys and other crystals with few anions or none in our tests, it missed measured formation enthalpies by 0.05 eV per atom and volumes by 1.5% on average. Its competing phases and elements may have used any of our builds. Put on one zero, their energies agreed within 0.13 meV per atom in nine of ten, but about one magnetic run in fifty ended in another state."}, "notes": ["A learned potential took the relaxation's first steps, and DFT finished it. No distortion of lower symmetry was looked for, except any that an order of spins or orbitals brings, so the crystal may be unstable against one.", "The values with spin–orbit coupling rest on a further run, with no atom moved. All the others leave it out.", "The hull is built from a list of measured and predicted phases of these elements, in the same method. Most of those were relaxed by a learned potential and then loosely by DFT, which in a few left the potential's cell as it was.", "In our tests the cohesive energies of 22 transition metals missed by 0.4 eV per atom on average, and a compound carries its elements' errors in proportion.", "The states at the Fermi level are averaged over about 0.1 eV.", "The formation energy is relative to bcc W, bcc Mo and α-rhombohedral B.", "Our list of phases has no other structure of this formula, so none was compared."], "structure": {"cell": {"a": 3.136, "b": 9.236, "c": 7.323}, "sites": [["W", "8f", 0, 0.1444, 0.0573], ["Mo", "4c", 0, 0.4408, 0.25], ["B", "4c", 0, 0.7444, 0.25]], "relaxed_in": "r²SCAN", "before_relaxation": {"source": "a calculated one from the Alexandria database", "space_group": "Cmcm", "cell": {"a": 3.145, "b": 9.328, "c": 7.362}, "sites": [["W", "8f", 0, 0.1442, 0.0574], ["Mo", "4c", 0, 0.4393, 0.25], ["B", "4c", 0, 0.7459, 0.25]]}}, "values": {"formation_energy_eV_per_atom": -0.151, "energy_above_hull_meV_per_atom": 112, "cohesive_energy_eV_per_atom": 7.09, "band_gap_eV": 0.0, "states_at_fermi_level_per_eV_per_atom": 0.51, "unenhanced_sommerfeld_coefficient_mJ_per_K2_per_mol_of_atoms": 1.2, "density_g_per_cm3": 14.86, "volume_Å3_per_atom": 13.26, "magnetic_order": "none", "formation_energy_with_spin_orbit_eV_per_atom": -0.143, "band_gap_with_spin_orbit_eV": 0.0, "states_at_fermi_level_with_spin_orbit_per_eV_per_atom": 0.51, "dimensions_of_bonding": 3, "is_polar": false, "nearest_neighbours_Å": {"W–B": 2.3, "Mo–B": 2.4}, "neighbours": {"W": "3 B (2 at 2.30 and 1 at 2.47 Å), 6 W at 2.64 to 3.14 Å and 5 Mo (2 at 2.83, 2 at 2.85 and 1 at 3.08 Å)", "Mo": "3 B (2 at 2.40 and 1 at 2.80 Å, the nearest two 82° apart), 10 W (4 at 2.83, 4 at 2.85 and 2 at 3.08 Å) and 2 Mo at 3.14 Å", "B": "6 W (4 at 2.30 and 2 at 2.47 Å) and 3 Mo (2 at 2.40 and 1 at 2.80 Å)"}, "lowest_mixture_of_other_formulas": [{"formula": "MoB", "space_group": "I4_1/amd", "share_of_atoms": 0.5, "formation_energy_eV_per_atom": -0.525, "structure_is_from": "the Materials Project"}, {"formula": "W", "share_of_atoms": 0.5}], "energy_above_that_mixture_meV_per_atom": 112}, "notes_on_the_results": {"notes": ["No lower state came from starting with parallel or opposed spins."]}, "run_times": {"relaxation_and_ground_state": ["The learned potential PET-MAD, first guess at the structure, which DFT may not use (8 atoms): 11 s on 4 vCPUs (AMD EPYC).", "r²SCAN single point, 7 runs (8 atoms): from 9 s (288 k-points, light settings) to 25 s (288 k-points, spin-polarised, light settings) on 4 vCPUs (Intel Xeon), summing to 1.9 min.", "r²SCAN single point, 4 runs (16 atoms, 144 k-points, spin-polarised, light settings): 15 to 19 s each on 16 vCPUs (Intel Xeon), summing to 70 s.", "r²SCAN relaxation, 2 runs (8 atoms): 7 s (800 k-points, 4 steps) and 12 s (400 k-points, 7 steps) on 16 vCPUs.", "r²SCAN single point with band energies (8 atoms, 432 k-points, bands at 355 k-points): 7 s on 16 vCPUs (Intel Xeon).", "r²SCAN single point with density of states (8 atoms, 192 k-points, 1,536-point k-mesh for the density of states): 16 s on 4 vCPUs (Intel Xeon).", "r²SCAN+SOC single point with density of states (8 atoms, 192 k-points, 1,536-point k-mesh for the density of states): 29 s on 16 vCPUs (Intel Xeon).", "Together these used 43 vCPU-minutes."]}}